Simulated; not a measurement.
{"film": "amorphous In–Zn oxide (In:Zn = 1:5)", "defect": "one added F", "series": "Added F atoms in amorphous In–Zn oxide (In:Zn = 1:5), from site to site", "method": "Plane-wave PAW DFT in our DFT code, at the one k-point (¼, ¼, ¼) and at the film's own fixed lattice. r²SCAN found the structures, with the middle of a smooth cutoff at 330 eV in the searches and then at 540 eV. HSE06, DD-PBE0 and HISS are single points at those structures, at 510 eV. DD-PBE0 has 1/ε∞ = 0.253 of exact exchange, by the film's calculated ε∞, and HISS is a double range-separated hybrid. An even number of electrons was relaxed without spin, and then tested for a lower magnetic state in r²SCAN, but not in the hybrids. \"HSE06, relaxed\" is no single point, but has each structure converged again in HSE06. At each charge DFT relaxed starting structures about the site. Where a first round of those gave a form of the wanted sort, with an even number of electrons, a learned potential proposed more. The lowest form of that sort was taken, which needn't be the lowest in the cell. Where hops were searched, it then settled, step by step, into any lower minimum that it reaches with its charge kept, either over less than 0.2 eV or, if that minimum is no hop away, by a way no higher than its lowest hop. The film wasn't annealed about it. Only the ion F⁻ was searched, between the film's atoms or in the place of an O that it pushes out. The first starts lay within about 3.5 Å of the chosen O, and were followed wherever they relaxed to. A formation energy has the Fermi level at the same method's conduction edge, counts F from ½F₂ at rest, and has Kumagai and Oba's correction for a charge's images. The edges are from a 2×2×2 mesh through Γ. Electrons that spread over more than a quarter of the atoms are the band's, and give no value. Atoms' charges and spins, lengths and harmonic wavenumbers are r²SCAN's, the last with all but the defect's own atoms held. A free energy adds the ideal gases, those atoms' modes and an O₂'s spin states, less the chosen O's three modes for each O of the film that those atoms include or replace, and no other change in the film's vibrations or edges. To see whether the glass itself had relaxed, each of r²SCAN's forms was undone and relaxed, which can miss a gain. A form one hop away wasn't, and may include one. It's the end of a hop that was recorded, and others may end lower. In, Ga and Zn count as bonded to O, F or N within 2.65, 2.35 and 2.5 Å, and to Cl within 0.35 more. Two anions are bonded within 2.1 Å, or 2.3 with Cl. A metal's count of O leaves out an added O₂. Its bond to O is broken or made if it passes that length by 0.15 Å on both sides. Coordinates are in Å from the middle of the defect's anions, or from the O that has most of a lone hole, as are a form's distances to the chosen site and to other forms. The film's change leaves out any atom that is added or taken out, with its bonds.", "film's_making": "The film is modelled by 6 cubic, periodic and stoichiometric cells of 150 atoms, with no surface and no hydrogen of their own. A learned potential cooled each from a melt, at 30 K/ps from 1,900 to 700 K, at no pressure. Most compositions were cooled more slowly, but those like this one then tend to crystallise. 2 more of this film's cells were dropped for beginning to crystallise. r²SCAN relaxed the cells to zero pressure, though a cube keeps a shear stress of about 1 GPa, and aged them: it put a vacancy (neutral, and +2) or a proton at each O, or a hydride beside each metal atom, relaxed, undid that and relaxed again, and kept any form that was over 0.04 eV lower with no O–O or metal–metal bond. A wider search can still find lower ones. A sputtered or ALD film isn't made so, and its structure may differ.", "known_errors": "At 30 sites of ten such defects in three compositions, r²SCAN's search was repeated with up to twice the starts and other random shakes. Of their 55 forms, 51 kept their energy within 0.05 eV. The other four differed by 0.3 to 0.5 eV (20 to 35% of r²SCAN's mean gap), two each way, so a search can miss a lower form. In cells four times as large, relaxed again in r²SCAN at the lower cutoff and with no new search, 55 formation energies moved by 0.13 eV, and 39 levels by 0.12 (root mean squares; both about 9% of that gap). Those of charged added O, of two holes and of two trapped electrons moved by up to 0.5. At the same structures, 16 r²SCAN levels differed in VASP by 0.04 eV, and 47 formation energies by 0.08 (root mean squares; 3 and 6% of that gap).", "lab_check": "No energy or level of this defect in an amorphous film was compared with a measurement, so those and their trends with composition are unchecked. In crystals, the enthalpies of making ZnF₂ and GaF₃ from their metals' oxides and F₂, with O₂ given off, were compared with measured ones, at 298 K and with r²SCAN's harmonic modes. HSE06's were 2.5% off (0.05 eV for each F; a root mean square), within our bar of 0.2 eV, r²SCAN's and DD-PBE0's 3%, and HISS's 6%. HSE06's gap of amorphous InGaZnO₄ is 21% under measured ones, and DD-PBE0's and HISS's are 8 to 9% over.", "cell": {"atoms": "In12 Zn60 O78", "side_Å": 12.24, "film's_density_g/cm³": 5.92}, "site": "cell 3, site 128, an O that was chosen at random, apart from its cell's others", "cell's_gap_eV": {"r²SCAN": 0.87, "HSE06": 1.99, "DD-PBE0": 2.71, "HISS": 2.87, "HSE06, relaxed": 2.01}, "calculated_static_permittivity_in_the_correction": 12.1, "charges": [{"charge": "−1", "starting_structures": "45", "it_is": "a fluoride ion", "its_anions": [{"atom": "F", "its_metals_(and_how_many_O_each_has)": "Zn at 1.99 Å (3 O), Zn at 2.15 Å (4 O), Zn at 2.15 Å (4 O)", "Bader_charge_e": -0.79}], "from_the_chosen_site_Å": 5.1, "film's_change": {"furthest_move": "O by 0.77 Å", "move_over_0.5_Å": "2 O and 1 Zn", "bonds_broken": "2 Zn–O", "bonds_made": "1 Zn–O"}, "atoms_within_3.5_Å_xyz": "F 0.00 0.00 0.00; Zn 0.46 1.66 -1.00; Zn -1.76 -0.68 -1.03; Zn 1.26 -1.38 -1.07; O -0.54 -1.88 -1.78; O 1.17 1.02 2.17; O -0.95 1.22 -2.18; O -2.29 -1.53 0.81; O 2.50 -1.34 0.54; Zn 1.84 -0.82 2.30; Zn -2.92 0.44 1.07; O 2.42 1.78 -1.02; O 0.58 3.28 0.17; Zn -0.53 1.20 3.09; Zn -1.12 -2.97 1.37; In 2.41 2.30 1.04", "its_own_atoms'_wavenumbers_cm⁻¹": [346, 308, 190], "formation_energy_eV": {"r²SCAN": -2.71, "HSE06": -2.73, "DD-PBE0": -3.07, "HISS": -3.52, "HSE06, relaxed": -2.75}, "of_which_the_images'_correction_in_r²SCAN_eV": 0.1, "to_add_for_a_free_energy_eV": {"against": "1 bar of F₂", "100 °C": 0.32}}], "note_on_the_runs": "A run of rough relaxations has up to four, with the time of all and the steps of the longest.", "run_times": ["rough r²SCAN relaxations of a search, in our DFT code, 14 runs (150 to 151 atoms): 36 to 1,215 s each on 4 vCPUs (AMD EPYC, Intel Xeon).", "relaxations with a learned potential, and not DFT (151 atoms): 6 s on one shared H100.", "r²SCAN relaxation and single point, in our DFT code, 2 runs (150 to 151 atoms): 218 to 226 s each on 8 vCPUs (Intel Xeon).", "single points in HSE06, DD-PBE0, HISS, with the search for lower states, in our DFT code, 2 runs (150 to 151 atoms): 37 to 53 s each on one H100.", "HSE06 relaxation and single point, in our DFT code, 2 runs (150 to 151 atoms): 21 to 28 s each on one H100.", "r²SCAN force constants by finite differences, in our DFT code, 2 runs (150 to 151 atoms): 178 to 543 s each on 8 vCPUs (Intel Xeon).", "the molecule F₂ in each method, with its modes, in our DFT code (2 atoms): 143 s on 8 vCPUs (AMD EPYC).", "single points in r²SCAN, HSE06, DD-PBE0, HISS, with the search for lower states, in our DFT code (150 atoms): 119 s on one H100.", "single points in HSE06, with the search for lower states, in our DFT code (150 atoms): 34 s on one H100."]}